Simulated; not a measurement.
{"formula": "Sr2CuSi2O7", "space_group": "P-42_1m", "property": "lattice thermal conductivity", "of": {"temperature_K": 600}, "method": {"name": "the phonons' Boltzmann equation with three-phonon, four-phonon and isotope scattering but none by spins, and wave-like tunnelling between branches, on forces from r²SCAN", "program": "The DFT code, phono3py 4.13 and FourPhonon 1.3, with our own scripts for the force constants", "known_error": "In our tests near 300 K, some in PBEsol, crystals that were too anharmonic for this method or had imaginary modes came out at 0.3 to 4 times the measured value."}, "notes": ["The crystal is taken as perfectly ordered, and any mixing of its elements on one kind of site, as in a solid solution, would usually lower the conductivity, and greatly if their masses differ widely.", "The forces are those of the antiferromagnetic state that was calculated, at 0 K. Heat that the spins carry is left out, and so is their scattering of phonons. That scattering would lower the lattice's part, above all where the spins are disordered. In our test at 300 K, MnF₂, MnO and MnTe, and NiO and Fe₂O₃ with a U, came out at 0.7 to 1.4 times their measured conductivities, but Cr₂O₃ at 3.4 times.", "An element's sites are numbered in the order in which the structure lists them.", "Wavevectors q are in the reciprocal axes of the conventional cell.", "The remaining notes are on the crystal's structure and ground state.", "r²SCAN can choose the wrong magnetic order, or give one to a crystal that really has none."], "caution": "Some of these results are doubtful; see the notes after them.", "values": {"conductivity_W_per_m_K": null}, "structure": {"cell": {"a": 8.126, "c": 5.048}, "sites": [["Sr", "4e", 0.1662, 0.6662, 0.4919], ["Cu", "2a", 0, 0, 0], ["Si", "4e", 0.3637, 0.8637, 0.0363], ["O", "2c", 0, 0.5, 0.8488], ["O", "4e", 0.3651, 0.8651, 0.7194], ["O", "8f", 0.081, 0.1931, 0.8219]], "relaxed_in": "r²SCAN", "starting_structure": "a calculated one from the Materials Project"}, "ground_state": {"method": "r²SCAN", "program": "dft", "energy_above_hull_meV_per_atom": 37, "magnetic_order": "antiferromagnetic"}, "notes_on_the_results": {"notes": ["The conductivity isn't settled, since at 600 K the calculated widths of its phonons are on average 31.1% of their frequencies, counting none as over 100%, and we trust this perturbation theory only up to 8%. Without four-phonon scattering, whose calculated rates are unsure once they are so high, the mean width would be 18.7%. The fitted force constants give no imaginary phonon.", "The solution itself came to 0.83 W/(m K), as a mean over directions. That and the figures below may be far off, and count as no values. In our tests, crystals that were too anharmonic mostly came out at 0.4 to 0.9 times their measured conductivities, but CuI at 4 times. The force constants were fitted to the forces in 58 randomly displaced supercells, with Born charges found by perturbation theory with PBEsol+U, on the crystal as relaxed in that, with a U of 7 eV on Cu.", "By direction, the solution came to 0.92 W/(m K) in the plane of a and b, and 0.66 along c.", "The heat capacity is 2.67 MJ/(m³ K). In displacements as large as classical thermal motion's, the cubic forces are 21% of the harmonic ones. The strongest bonds set that figure, which says little of a loosely held atom. Over all the modes, most of which carry little heat, the phonons' widths are on average 31.1% of their frequencies, and would be 18.7% without four-phonon scattering. Four-phonon collisions make 43% of the scattering of those that carry the heat.", "Half of the heat is carried by phonons below 149 cm⁻¹, and nine tenths below 980, in a spectrum that reaches 1064 and whose widest gap runs from 663 to 839. Half is carried by free paths of over 0.19 nm, in modes that hold 5.8% of the heat capacity. Half is carried by phonons that are faster than 1.8 km/s, and half by those that live longer than 0.13 ps. These medians follow whichever modes still carry the heat, so more scattering can raise them.", "By frequency, in steps of 200 cm⁻¹ from zero, the shares of the heat are 59, 15, 9, 1, 8 and 8%. By branch, counted from the lowest at each wavevector, the first 6 carry 12, 15, 5, 1, 1 and 3%, and the other 66 together 63%.", "These are the 8 modes with the largest shares of the heat on this mesh of 225 wavevectors, each with its number of equivalent wavevectors, its frequency, speed and lifetime, and their joint share: branch 1 at q = (1/5, 0, 1/9), ×8, 34 cm⁻¹, 2.6 km/s, 0.84 ps, 4.1%; branch 2 at q = (1/5, 0, 1/9), ×8, 38 cm⁻¹, 3.2 km/s, 0.53 ps, 3.7%; branch 2 at q = (1/5, 0, 0), ×4, 30 cm⁻¹, 3.4 km/s, 0.69 ps, 3.4%; branch 2 at q = (0, 0, 1/9), ×2, 22 cm⁻¹, 3.0 km/s, 1.6 ps, 2.5%; branch 1 at q = (0, 0, 1/9), ×2, 22 cm⁻¹, 3.0 km/s, 1.6 ps, 2.5%; branch 1 at q = (1/5, 0, 0), ×4, 23 cm⁻¹, 2.4 km/s, 0.87 ps, 2.1%; branch 2 at q = (1/5, 1/5, 0), ×4, 34 cm⁻¹, 2.8 km/s, 0.74 ps, 2.0%; branch 3 at q = (0, 0, 1/9), ×2, 42 cm⁻¹, 5.5 km/s, 0.29 ps, 1.6%. The modes nearest Γ also stand for the longer waves that the mesh misses, so their shares, and those of the lowest frequencies, depend on the mesh. The four-phonon rates are sampled at random, so the lifetime and share of a mode that is scattered mostly that way can be far off.", "It would be 19% higher without four-phonon scattering, the same with one isotope of each element, and the same by relaxation times. Tunnelling between modes gives 88% of it, or 0.73 W/(m K), which is left out of the shares of the heat above. In grains of 100 nm, whose walls scatter every phonon, it is 0.83 W/(m K), or 100% as much. Of the heat in those grains, tunnelling aside, half is carried below 149 cm⁻¹ and nine tenths below 980, and the lowest three branches carry 31%. With the bulk crystal's tunnelling, the conductivity within such a grain is 0.92 W/(m K) along a, 0.92 along b and 0.66 along c. Tunnelling isn't calculated again for the mean values without four-phonon scattering, with one isotope of each element and in grains, but is held at 0.73 W/(m K).", "By the fitted force constants, the lowest optical mode at Γ is 64 cm⁻¹, with 54% of its kinetic energy on Sr and 40% on Cu; and the lowest mode of the waves that double the cell, at R, is 43 cm⁻¹, with 53% of its kinetic energy on O (39% on O3 and 10% on O1), 26% on Cu and 18% on Sr.", "At 600 K its phonons are strongly damped. Heat then also shifts their frequencies, which is left out, and can change the value by a third or more.", "A separate calculation of its harmonic spectrum, by frozen waves, found no imaginary mode at its own wavevectors.", "The remaining notes are on the crystal's structure and ground state.", "Without a U, the gap in r²SCAN of a compound with moments on an open d shell can be several times too narrow."]}, "run_times": {"this_property": ["Drawing of randomly displaced supercells: 2 s on 4 vCPUs (Intel Xeon).", "r²SCAN single point, 62 runs (spin-polarised): from 23 s (96 atoms, 4 k-points) to 2.4 min (120 atoms, 12 k-points) on 16 vCPUs (AMD EPYC), summing to 55 min.", "PBEsol+U single point, 4 runs (24 atoms, spin-polarised): from 10 s (16 k-points, light settings) to 20 s (24 k-points) on 4 vCPUs (AMD EPYC), summing to 56 s.", "PBEsol+U single point (24 atoms, 128 k-points, spin-polarised): 17 s on 16 vCPUs (AMD EPYC).", "PBEsol+U search for the lowest filling of the orbitals, 2 runs (24 atoms, 8 k-points, spin-polarised, light settings): 10 to 39 s each on 4 vCPUs (AMD EPYC).", "PBEsol+U relaxation (24 atoms, 24 k-points, spin-polarised, 6 steps): 20 s on 16 vCPUs (AMD EPYC).", "PBEsol+U single point with band energies, 2 runs (24 atoms, 128 k-points, spin-polarised): 22 s (bands at 24 k-points) and 28 s (bands at 42 k-points) on 16 vCPUs (AMD EPYC).", "PBEsol+U DFPT permittivity and Born charges with their ground state (24 atoms, 48 k-points, 96-point k-mesh for the field's response in a reduced basis, spin-polarised): 3.2 min on 16 vCPUs (AMD EPYC).", "phono3py and FourPhonon, phonon Boltzmann transport with three-phonon scattering and randomly sampled four-phonon processes, after a fit of force constants to given forces (24 atoms, 225 three-phonon q-points): 2.6 min on 16 vCPUs (Intel Xeon).", "Together these used 17 vCPU-hours."]}}